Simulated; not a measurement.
{"formula": "MoTeSe", "space_group": "R3m", "property": "second-order optical susceptibility", "method": {"name": "r²SCAN perturbation theory to third order, for the electrons at low frequency with the ions held, on the structure from r²SCAN+rVV10", "program": "The DFT code, with our own scripts for the figures over directions", "known_error": "In our tests on CdTe, ZnGeP₂, GaAs and ZnO, whose gaps in r²SCAN are under 1.5 eV, the largest entries were 1.2, 1.2, 1.35 and 3.2 times those measured with infrared light (ZnO's by Zu et al., arXiv:2304.14532), and a smaller entry was far rougher."}, "notes": ["The response has local fields but no excitons, and keeps r²SCAN's own gap, which is about 1.0 eV on its k-mesh, though a mesh can miss the band edges.", "d is half of χ⁽²⁾, in Voigt's notation with x along a and z along c. Symmetry, and Kleinman's at low frequency, gives the entries that aren't listed, and all change sign in the inverted crystal.", "A powder's d is Kurtz and Perry's root mean square over orientations, which ignores phase matching. The largest d is a size, without its sign.", "The values leave out spin–orbit coupling.", "The remaining notes are on the crystal's structure and ground state.", "Without spin–orbit coupling, a narrow gap in r²SCAN+rVV10 of a compound of Sb, Te, Hg or Tl can be too wide as well as too narrow."], "structure": {"cell": {"a": 3.426, "c": 20.419}, "sites": [["Mo", "3a", 0, 0, 0], ["Te", "3a", 0, 0, 0.2426], ["Se", "3a", 0, 0, 0.4117]], "relaxed_in": "r²SCAN+rVV10", "starting_structure": "a calculated one from the Open Quantum Materials Database"}, "values": {"powder_d_pm_per_V": 51.4, "largest_d_with_pump_and_harmonic_polarised_alike_pm_per_V": 112, "light_polarised_for_that_d": "along c", "d_pm_per_V": {"d33": -112, "d22": 12.4, "d31": -8.07}, "refractive_indices_for_light_polarised": {"across c": 4.226, "along c": 2.812}, "miller_ratio_pm_per_V": 0.021}, "ground_state": {"method": "r²SCAN+rVV10", "program": "dft", "energy_above_hull_meV_per_atom": 27, "magnetic_order": "none"}, "notes_on_the_results": {"notes": ["Miller's ratio is the powder's d over the cube of the mean linear susceptibility. The run bounds its own numerical error at 0.03 pm/V in an entry of d."]}, "run_times": {"this_property": ["r²SCAN DFPT Raman tensors and χ⁽²⁾ with their ground state (3 atoms, 7×7×7 k-mesh, 10×10×10 k-mesh for the density and further k-points of its own for the field's response): 2.2 min on 16 vCPUs (Intel Xeon)."]}}